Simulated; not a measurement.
{"formula": "K3Fe(CN)6", "space_group": "P2_1/c", "property": "band gap", "method": {"name": "HSE06, without phonons or spin–orbit coupling", "program": "dft", "known_error": "In our tests on 44 magnetic insulators of 3d metals, HSE06 missed the measured gap, mostly an edge of absorption, by 0.7 eV on average, and was usually too wide."}, "notes": ["HSE06 can open a false gap in a magnetic chalcogenide, pnictide or intermetallic compound of V, Cr, Fe, Co or Ni that is really a metal, or make a real gap far too wide: in one of our tests three times the measured one.", "Excitations within a partly filled d shell can absorb light far below this gap.", "Coordinates of k are in the reciprocal axes of the conventional cell.", "The remaining notes are on the crystal's structure and ground state.", "r²SCAN can choose the wrong magnetic order, or give one to a crystal that really has none."], "caution": "The crystal's structure or ground state is in some doubt; see the notes after the results.", "values": {"band_gap_eV": 3.2, "gap_type": "indirect, but nearly direct", "valence_top_at": "zone-boundary point k = (0.5, 0, 0)", "conduction_bottom_at": "zone-boundary point k = (0, 0, 0.5)", "least_direct_gap_eV": 3.21, "least_direct_gap_at": "zone-boundary point k = (0, 0, 0.5)"}, "structure": {"cell": {"a": 8.266, "b": 13.526, "c": 13.213, "beta": 128.1}, "sites": [["K", "4e", 0.1098, 0.2421, 0.4829], ["K", "4e", 0.1351, 0.0007, 0.7608], ["K", "4e", 0.336, 0.5007, 0.7121], ["Fe", "4e", 0.3922, 0.7459, 0.016], ["C", "4e", 0.1761, 0.6621, 0.4619], ["C", "4e", 0.2236, 0.6863, 0.8489], ["C", "4e", 0.287, 0.6533, 0.0721], ["C", "4e", 0.3892, 0.1541, 0.4241], ["C", "4e", 0.4413, 0.1924, 0.8186], ["C", "4e", 0.4983, 0.1585, 0.0342], ["N", "4e", 0.0475, 0.6062, 0.4344], ["N", "4e", 0.1234, 0.6494, 0.7477], ["N", "4e", 0.2237, 0.6005, 0.1099], ["N", "4e", 0.2534, 0.0998, 0.3863], ["N", "4e", 0.3456, 0.1502, 0.721], ["N", "4e", 0.4277, 0.1003, 0.062]], "relaxed_in": "r²SCAN", "starting_structure": "a measured one from the Crystallography Open Database"}, "ground_state": {"method": "r²SCAN", "program": "dft", "energy_above_hull_meV_per_atom": 118, "band_gap_eV": 1.0, "magnetic_order": "antiferromagnetic", "kind_of_order_is_decided_in_this_method": false}, "notes_on_the_results": {"notes": ["The remaining notes are on the crystal's structure and ground state.", "The crystal's relaxation began in space group Pbcn with 64 atoms in the primitive cell, and didn't keep that symmetry.", "The magnetic order is undecided, since the lowest states are too close to rank with confidence.", "The gap depends on the order: in r²SCAN and on the same k-points, another state, with a net moment of 1.0 μB per formula unit, has a gap that is 0.08 eV narrower."]}, "run_times": {"this_property": ["HSE06 single point with band energies (64 atoms, 4 k-points, bands at 7 k-points, spin-polarised): 4.5 min on 32 vCPUs (Intel Xeon)."]}}